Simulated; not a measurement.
{"formula": "Am2Hf2O7", "space_group": "Fd-3m", "property": "electric field gradients and quadrupole couplings", "method": {"name": "r²SCAN", "program": "dft", "known_error": "In our tests on 74 crystals, none a known magnet or with a U, 83 quadrupole couplings lay typically 10% from the measured ones, but small ones can be far off, and in four salts with nearly degenerate d orbitals Fe's Mössbauer splittings were mostly 1.6 to 3 times too large."}, "notes": ["The gradients are for atoms at rest. Vzz is the tensor's principal value of largest size. A coupling is the size of eQVzz/h, for the isotope's tabulated quadrupole moment Q (Stone, IAEA, INDC(NDS)-0833, 2021). A site's number counts its element's sites in the structure's order.", "Spin–orbit coupling is left out, which can move the gradients at and beside Am and Hf. In our tests it moved some heavy elements' by next to nothing, and Bi's in Bi₂Se₃ by over half.", "The gradients are those of the magnetic state, whose order, uneven filling of the orbitals or slight distortion can give a site a gradient or an asymmetry that the structure's symmetry forbids. Where it makes a site's atoms differ, the largest is given. An NQR line leaves out the hyperfine field of that order, which would split it.", "The remaining notes are on the crystal's structure and ground state.", "Nearly all the compounds of Am from which the hull is built are copies of like elements' compounds, so a missing competing phase is likelier than usual.", "A partly filled 5f shell has several states in r²SCAN, and a calculation can end in one that is up to 0.1 eV per atom above the lowest, with another gap and another ranking of the magnetic orders. In our tests against measurement, r²SCAN bound trivalent americium too weakly, by about 0.8 eV for each Am atom, and tetravalent by 0.4. So it can make americium divalent where it really isn't.", "The ground state's moments on americium are the spins alone, without the orbital moments that spin–orbit coupling brings. In trivalent americium, the usual kind, the orbital moment cancels the spin, so americium may really have no moment.", "r²SCAN puts the filled 5f levels of americium too high and the empty ones too low, so the real gap may be much wider than r²SCAN's, as it was by 1.5 to 2 eV in our tests of three dioxides.", "The ground state's two gaps alone don't show whether spin–orbit coupling has inverted the bands.", "With spin–orbit coupling a gap in r²SCAN is usually too narrow, unless the bands are inverted, so it needn't be nearer the real one than the gap without.", "r²SCAN can choose the wrong magnetic order, or give one to a crystal that really has none."], "structure": {"origin_choice": 2, "cell": {"a": 10.623}, "sites": [["Am", "16c", 0, 0, 0], ["Hf", "16d", 0.5, 0.5, 0.5], ["O", "8a", 0.125, 0.125, 0.125], ["O", "48f", 0.4163, 0.125, 0.125]], "relaxed_in": "r²SCAN", "starting_structure": "a guess, made by putting other elements into another crystal's structure, with its cell estimated from like compounds, by learned potentials and a fit to DFT's volumes"}, "values": {"sites": {"Am": {"Vzz_1e21_V_per_m2": null}, "Hf": {"Vzz_1e21_V_per_m2": 31.9, "asymmetry": 0.0, "isotope": "177Hf", "quadrupole_coupling_size_MHz": 2599, "highest_NQR_line_MHz": 557}, "O1": {"Vzz_1e21_V_per_m2": 0.0}, "O2": {"Vzz_1e21_V_per_m2": 2.81, "asymmetry": 0.74, "Vzz_axis": "along ⟨100⟩", "isotope": "17O", "quadrupole_coupling_size_MHz": 1.74, "highest_NQR_line_MHz": 0.48}}}, "ground_state": {"method": "r²SCAN", "program": "dft", "energy_above_hull_meV_per_atom": 0, "magnetic_order": "ferromagnetic"}, "notes_on_the_results": {"notes": ["In 10²¹ V/m², Vzz comes out as −34.6 (asymmetry 0.00) at Am. That isn't given as a value, since the f shell may be partly filled, and this calculation can't be relied on for which of its orbitals are filled.", "By Löwdin's projections, O2's p orbital along the axis of Vzz holds 1.63 electrons, and the two across it 1.67 each on average. These counts move charge from anions to cations, so they compare only between sites with like neighbours, and to about 0.03 electron. In our tests an imbalance of under 0.2 electron followed the gradient poorly."]}, "run_times": {"this_property": ["r²SCAN single point with electric field gradients (22 atoms, 128 k-points, spin-polarised): 87 s on 4 vCPUs (Intel Xeon).", "r²SCAN single point (22 atoms, 128 k-points, spin-polarised): 98 s on 4 vCPUs (Intel Xeon).", "Together these used 12 vCPU-minutes."]}}